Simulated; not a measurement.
{"formula": "ZnInGaTe4", "space_group": "I-4", "property": "refractive index and optical absorption", "method": {"name": "r²SCAN+rVV10 by independent particles, moved to HSE06's gap, without excitons, local fields, phonons or spin–orbit coupling", "program": "dft", "known_error": "In our tests on 54 crystals with direct gaps over 1.2 eV, it missed the refractive index measured below the gap by 3% on average, while Abbe numbers were about a quarter too high, and absorption near the edge was often only half the measured."}, "notes": ["The onsets share the error of HSE06's gap. In our tests on 150 semiconductors to which it gave 1 to 4 eV, HSE06 missed the measured gap by 0.3 eV on average, and was up to about 1 eV too narrow in ionic ones.", "The remaining notes are on the crystal's structure and ground state.", "The gap in r²SCAN+rVV10 is typically 20 to 30% too narrow, by our tests.", "With spin–orbit coupling a gap in r²SCAN+rVV10 is usually too narrow, so it needn't be nearer the real one than the gap without."], "caution": "Some of these results are doubtful; see the notes after them.", "values": {"refractive_index_at_long_wavelengths": 2.97, "electronic_permittivity": 8.82, "refractive_index_at_589_nm": 3.56, "refractive_index_at_589_nm_by_polarisation": {"across c": 3.6, "along c": 3.47}, "birefringence_at_long_wavelengths": 0.063, "birefringence_at_589_nm": 0.133, "abbe_number": null, "onset_of_direct_absorption_at_1_per_μm_eV": 1.92, "onset_above_band_gap_eV": 0.08, "onset_of_direct_absorption_at_10_per_μm_eV": 2.54, "direct_absorption_at_589_nm_per_μm": 2.1, "efficiency_of_an_ideal_solar_cell_0.5_μm_thick_by_direct_absorption_percent": 23.1}, "structure": {"cell": {"a": 6.017, "c": 12.229}, "sites": [["Zn", "2a", 0, 0, 0], ["In", "2c", 0, 0.5, 0.25], ["Ga", "2b", 0, 0, 0.5], ["Te", "8g", 0.2199, 0.2763, 0.6276]], "relaxed_in": "r²SCAN+rVV10", "starting_structure": "a calculated one, made by putting other elements into a structure from the Materials Project or the Crystallography Open Database and relaxing it with the learned potential PET-OMat"}, "ground_state": {"method": "r²SCAN+rVV10", "program": "dft", "energy_above_hull_meV_per_atom": 3, "magnetic_order": "none"}, "notes_on_the_results": {"notes": ["Every transition is moved up by 0.39 eV, which makes the least direct gap 1.84 eV, as in HSE06. That is also its band gap.", "The transition across r²SCAN+rVV10's least direct gap, at Γ, is allowed: its Kane energy 2|p|²/m is 5.19 eV, as a mean over polarisations (7.8 across c and 0.00 along c). That is summed over the 2 transitions within about 0.03 eV of the lowest. Another strong transition lies only 0.07 eV higher, and isn't counted.", "The polarisations' onsets lie close together: their spread, from where one reaches 1 per μm to where all do, is 0.06 eV.", "Up to 9 eV, the mean ε₂, smoothed, has peaks of 11 at 2.9 eV and 15 at 4.7 eV.", "Light of 589 nm lies above the direct gap, so the index there is the real part of a complex one, which we haven't tested and which can change fast with the wavelength. The mean index rises by 0.6760 from 656 to 486 nm, for an Abbe number of 3.8, which doesn't count, since the crystal absorbs at or near those wavelengths.", "Sunlight (AM1.5G) offers 18.6 mA/cm² above the band gap of 1.84 eV, of which a film 500 nm thick on a mirror, with no reflection at its front, absorbs 16.3. With only the radiative loss of a perfect absorber with that gap, a film's efficiency would be 23.1%.", "Spin–orbit coupling, which is left out, narrows the least direct gap by 0.30 eV, and may move the onsets by as much. The absorption at 589 nm could then be much stronger. A solar cell's efficiency could be far from this one."]}, "run_times": {"this_property": ["HSE06 single point with band energies (7 atoms, 75 k-points, bands at 4 k-points): 27 s on 16 vCPUs (AMD EPYC).", "r²SCAN+rVV10 single point with independent-particle optics, 2 runs (7 atoms, 75 k-points): 37 s (1 k-point for the optics, 12 empty bands) and 2.5 min (39 empty bands) on 4 vCPUs (AMD EPYC).", "Together these used 20 vCPU-minutes."]}}